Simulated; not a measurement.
{"material": "amorphous Sc₀.₇Tm₀.₃O₁.₅ on 4H-SiC", "family": "amorphous insulators on GaN and silicon carbide", "design": {"channel": "4H-SiC", "host": "Sc", "guest": "Tm", "share": 0.3, "nitrogen": 0}, "what": "one periodic stack of amorphous Sc₀.₇Tm₀.₃O₁.₅ and 4H-SiC(0001), with two interfaces", "formula": "Sc28Tm12C120H24O72Si120", "method": "Quenched from the melt with the learned potential PET-MAD, and partly relaxed in r²SCAN (our DFT code) with the channel's inner planes held. The barriers use this stack's line-up, HSE06 edges for the channel, and dielectric-dependent PBE0 edges for the vibrating glass. The channel is two mirrored halves, whose backs are capped with hydrogen and face each other across a gap.", "check_against_measurements": {"summary": "Barriers for holes were compared with 18 photoemission values from three groups, mostly of simple oxides on GaN. A change of insulator within one group's values was 0.63 eV off, against 1.03 eV for predicting no change, but among the metal oxides alone it was hardly better than predicting no change. Barriers for electrons failed the same check (1.6 eV off, no better than no change), and oxynitrides, the interface's own dipole and the other properties are unchecked.", "properties": {"barrier for holes": {"bar": "missed, with an error in a change of 0.63 eV, where 0.5 was allowed and predicting no change gives 1.03", "least_change_taken_as_resolved": "0.65 eV"}}, "failed": {"barrier for electrons": "an error in a change of 1.63 eV, against a bar of 0.50 and 1.60 for predicting no change"}}, "known_limit": "Against 12 measured cases on GaN and SiC, ten of this method's conduction edges were within about 0.8 eV, as often high as low. MgO's was about 3 eV too low, and that of an oxide of Al and Ti 1.5 eV too high. So a change in the barrier for electrons between insulators was no better than predicting none. Where our DFT code holds a lanthanide's 4f shell in the core, it uses pslibrary's PAW files with an added f projector. That projector was set by agreement with VASP, so a repeat in VASP isn't wholly independent.", "caveats": ["The learned potential treated Tm as Lu. DFT has Tm with its 4f shell in the core, so the edges leave out any 4f levels.", "By our own rule, a cell is partly crystallised if its cations' strongest Bragg peak is over half a perfect crystal's. Glassy ones have 0.15 to 0.4 of it, and some lie between.", "The hybrid's gaps of these glasses can miss those of real films by about 2 eV either way. Silica's is 9.9 eV against a measured 8.9 (Afanas'ev and Stesmans, 2000), and MgO's barriers on GaN are 2.3 eV for holes and 0.1 for electrons, against a measured 1.2 and 2.8 (Supardan and colleagues, 2019)."], "quench_ps": 13.8, "partly_crystallised": false, "strongest_bragg_peak_of_the_cations": 0.269, "barriers_ev": {"electrons": 0.613, "holes": 2.146}, "r2scan_gap_at_one_k_point_ev": 2.71, "largest_force_left_ev_angstrom": 0.06, "structure_from_learned_potential": {"lattice_angstrom": [[9.228, 5.328, 0.0], [-9.228, 5.328, 0.0], [0.0, 0.0, 46.154]], "sites_fractional": [["Si", 0.0003, 0.5003, 0.5943], ["Si", 0.1644, 0.8351, 0.5928], ["Si", 0.9982, 0.0005, 0.5928], ["Si", 0.1647, 0.3339, 0.5946], ["Si", 0.3309, 0.667, 0.5941], ["Si", 0.3382, 0.167, 0.5936], ["Si", 0.5016, 0.499, 0.5934], ["Si", 0.6632, 0.8306, 0.5946], ["Si", 0.498, 0.9983, 0.594], ["Si", 0.6689, 0.3352, 0.5933], ["Si", 0.8334, 0.6694, 0.5931], ["Si", 0.8309, 0.1659, 0.596], ["C", 0.1663, 0.6673, 0.5801], ["C", 0.3339, 0.0005, 0.5796], ["C", 0.1687, 0.168, 0.5811], ["C", 0.3329, 0.5003, 0.5812], ["C", 0.4983, 0.832, 0.5806], ["C", 0.5013, 0.3338, 0.5798], ["C", 0.6654, 0.6665, 0.5797], ["C", 0.8301, 0.9991, 0.5809], ["C", 0.6659, 0.166, 0.5809], ["C", 0.8347, 0.5022, 0.5803], ["C", 0.9985, 0.8349, 0.5794], ["C", 0.9981, 0.3314, 0.5808], ["Si", 0.1667, 0.6666, 0.5393], ["Si", 0.3337, 0.0003, 0.539], ["Si", 0.1671, 0.167, 0.5395], ["Si", 0.333, 0.5001, 0.5396], ["Si", 0.4996, 0.833, 0.5395], ["Si", 0.5002, 0.3334, 0.539], ["Si", 0.6664, 0.6668, 0.5391], ["Si", 0.8324, 0.9999, 0.5396], ["Si", 0.6667, 0.1664, 0.5396], ["Si", 0.8337, 0.5004, 0.5393], ["Si", 0.9995, 0.8335, 0.5389], ["Si", 0.9993, 0.3326, 0.5397], ["C", 0.1667, 0.5, 0.5257], ["C", 0.3333, 0.8333, 0.5257], ["C", 0.1667, 1.0, 0.5257], ["C", 0.3333, 0.3333, 0.5257], ["C", 0.5, 0.6667, 0.5257], ["C", 0.5, 0.1667, 0.5257], ["C", 0.6667, 0.5, 0.5257], ["C", 0.8333, 0.8333, 0.5257], ["C", 0.6667, 1.0, 0.5257], ["C", 0.8333, 0.3333, 0.5257], ["C", 0.0, 0.6667, 0.5257], ["C", 0.0, 0.1667, 0.5257], ["Si", 0.1667, 0.5, 0.4847], ["Si", 0.3333, 0.8333, 0.4847], ["Si", 0.1667, 1.0, 0.4847], ["Si", 0.3333, 0.3333, 0.4847], ["Si", 0.5, 0.6667, 0.4847], ["Si", 0.5, 0.1667, 0.4847], ["Si", 0.6667, 0.5, 0.4847], ["Si", 0.8333, 0.8333, 0.4847], ["Si", 0.6667, 1.0, 0.4847], ["Si", 0.8333, 0.3333, 0.4847], ["Si", 0.0, 0.6667, 0.4847], ["Si", 0.0, 0.1667, 0.4847], ["C", 0.1667, 0.6667, 0.471], ["C", 0.3333, 0.0, 0.471], ["C", 0.1667, 0.1667, 0.471], ["C", 0.3333, 0.5, 0.471], ["C", 0.5, 0.8333, 0.471], ["C", 0.5, 0.3333, 0.471], ["C", 0.6667, 0.6667, 0.471], ["C", 0.8333, 0.0, 0.471], ["C", 0.6667, 0.1667, 0.471], ["C", 0.8333, 0.5, 0.471], ["C", 0.0, 0.8333, 0.471], ["C", 0.0, 0.3333, 0.471], ["Si", 0.1667, 0.6667, 0.4301], ["Si", 0.3333, 0.0, 0.4301], ["Si", 0.1667, 0.1667, 0.4301], ["Si", 0.3333, 0.5, 0.4301], ["Si", 0.5, 0.8333, 0.4301], ["Si", 0.5, 0.3333, 0.4301], ["Si", 0.6667, 0.6667, 0.4301], ["Si", 0.8333, 0.0, 0.4301], ["Si", 0.6667, 0.1667, 0.4301], ["Si", 0.8333, 0.5, 0.4301], ["Si", 0.0, 0.8333, 0.4301], ["Si", 0.0, 0.3333, 0.4301], ["C", 1.0, 0.5, 0.4166], ["C", 0.1667, 0.8333, 0.4166], ["C", 0.0, 0.0, 0.4166], ["C", 0.1667, 0.3333, 0.4166], ["C", 0.3333, 0.6667, 0.4166], ["C", 0.3333, 0.1667, 0.4166], ["C", 0.5, 0.5, 0.4166], ["C", 0.6667, 0.8333, 0.4166], ["C", 0.5, 1.0, 0.4166], ["C", 0.6667, 0.3333, 0.4166], ["C", 0.8333, 0.6667, 0.4166], ["C", 0.8333, 0.1667, 0.4166], ["Si", 1.0, 0.5, 0.3755], ["Si", 0.1667, 0.8333, 0.3755], ["Si", 0.0, 0.0, 0.3755], ["Si", 0.1667, 0.3333, 0.3755], ["Si", 0.3333, 0.6667, 0.3755], ["Si", 0.3333, 0.1667, 0.3755], ["Si", 0.5, 0.5, 0.3755], ["Si", 0.6667, 0.8333, 0.3755], ["Si", 0.5, 1.0, 0.3755], ["Si", 0.6667, 0.3333, 0.3755], ["Si", 0.8333, 0.6667, 0.3755], ["Si", 0.8333, 0.1667, 0.3755], ["C", 0.1667, 0.6667, 0.3619], ["C", 0.3333, 0.0, 0.3619], ["C", 0.1667, 0.1667, 0.3619], ["C", 0.3333, 0.5, 0.3619], ["C", 0.5, 0.8333, 0.3619], ["C", 0.5, 0.3333, 0.3619], ["C", 0.6667, 0.6667, 0.3619], ["C", 0.8333, 0.0, 0.3619], ["C", 0.6667, 0.1667, 0.3619], ["C", 0.8333, 0.5, 0.3619], ["C", 0.0, 0.8333, 0.3619], ["C", 0.0, 0.3333, 0.3619], ["H", 0.1667, 0.6667, 0.3387], ["H", 0.3333, 0.0, 0.3387], ["H", 0.1667, 0.1667, 0.3387], ["H", 0.3333, 0.5, 0.3387], ["H", 0.5, 0.8333, 0.3387], ["H", 0.5, 0.3333, 0.3387], ["H", 0.6667, 0.6667, 0.3387], ["H", 0.8333, 0.0, 0.3387], ["H", 0.6667, 0.1667, 0.3387], ["H", 0.8333, 0.5, 0.3387], ["H", 0.0, 0.8333, 0.3387], ["H", 0.0, 0.3333, 0.3387], ["Si", 0.001, 0.5009, 0.0001], ["Si", 0.1665, 0.835, 0.0002], ["Si", 0.0043, 0.0053, 0.999], ["Si", 0.1616, 0.3333, 0.9978], ["Si", 0.333, 0.669, 0.9999], ["Si", 0.3361, 0.1721, 0.9991], ["Si", 0.4978, 0.5045, 0.0012], ["Si", 0.6673, 0.8355, 0.0005], ["Si", 0.4988, 0.0029, 0.0006], ["Si", 0.6677, 0.3354, 0.0008], ["Si", 0.8332, 0.6677, 0.0005], ["Si", 0.832, 0.1705, 0.999], ["C", 0.1669, 0.6684, 0.0137], ["C", 0.3325, 0.003, 0.0134], ["C", 0.1685, 0.1709, 0.0128], ["C", 0.3283, 0.5002, 0.0131], ["C", 0.5, 0.8356, 0.0135], ["C", 0.5014, 0.3373, 0.0136], ["C", 0.6674, 0.6692, 0.0143], ["C", 0.8352, 0.0038, 0.0125], ["C", 0.6658, 0.1678, 0.0139], ["C", 0.8345, 0.5018, 0.0137], ["C", 0.0, 0.8362, 0.0133], ["C", 0.9987, 0.334, 0.0133], ["Si", 0.1667, 0.6668, 0.0546], ["Si", 0.333, 0.0007, 0.0544], ["Si", 0.167, 0.1676, 0.054], ["Si", 0.3316, 0.4995, 0.0543], ["Si", 0.4999, 0.8336, 0.0546], ["Si", 0.5001, 0.3338, 0.0545], ["Si", 0.667, 0.6672, 0.0549], ["Si", 0.834, 0.001, 0.0541], ["Si", 0.6667, 0.1668, 0.0546], ["Si", 0.8336, 0.5003, 0.0546], ["Si", 0.0001, 0.8341, 0.0544], ["Si", 1.0, 0.3332, 0.0543], ["C", 0.1667, 0.5, 0.0681], ["C", 0.3333, 0.8333, 0.0681], ["C", 0.1667, 1.0, 0.0681], ["C", 0.3333, 0.3333, 0.0681], ["C", 0.5, 0.6667, 0.0681], ["C", 0.5, 0.1667, 0.0681], ["C", 0.6667, 0.5, 0.0681], ["C", 0.8333, 0.8333, 0.0681], ["C", 0.6667, 1.0, 0.0681], ["C", 0.8333, 0.3333, 0.0681], ["C", 0.0, 0.6667, 0.0681], ["C", 0.0, 0.1667, 0.0681], ["Si", 0.1667, 0.5, 0.1091], ["Si", 0.3333, 0.8333, 0.1091], ["Si", 0.1667, 1.0, 0.1091], ["Si", 0.3333, 0.3333, 0.1091], ["Si", 0.5, 0.6667, 0.1091], ["Si", 0.5, 0.1667, 0.1091], ["Si", 0.6667, 0.5, 0.1091], ["Si", 0.8333, 0.8333, 0.1091], ["Si", 0.6667, 1.0, 0.1091], ["Si", 0.8333, 0.3333, 0.1091], ["Si", 0.0, 0.6667, 0.1091], ["Si", 0.0, 0.1667, 0.1091], ["C", 0.1667, 0.6667, 0.1228], ["C", 0.3333, 0.0, 0.1228], ["C", 0.1667, 0.1667, 0.1228], ["C", 0.3333, 0.5, 0.1228], ["C", 0.5, 0.8333, 0.1228], ["C", 0.5, 0.3333, 0.1228], ["C", 0.6667, 0.6667, 0.1228], ["C", 0.8333, 0.0, 0.1228], ["C", 0.6667, 0.1667, 0.1228], ["C", 0.8333, 0.5, 0.1228], ["C", 0.0, 0.8333, 0.1228], ["C", 0.0, 0.3333, 0.1228], ["Si", 0.1667, 0.6667, 0.1637], ["Si", 0.3333, 0.0, 0.1637], ["Si", 0.1667, 0.1667, 0.1637], ["Si", 0.3333, 0.5, 0.1637], ["Si", 0.5, 0.8333, 0.1637], ["Si", 0.5, 0.3333, 0.1637], ["Si", 0.6667, 0.6667, 0.1637], ["Si", 0.8333, 0.0, 0.1637], ["Si", 0.6667, 0.1667, 0.1637], ["Si", 0.8333, 0.5, 0.1637], ["Si", 0.0, 0.8333, 0.1637], ["Si", 0.0, 0.3333, 0.1637], ["C", 1.0, 0.5, 0.1772], ["C", 0.1667, 0.8333, 0.1772], ["C", 0.0, 0.0, 0.1772], ["C", 0.1667, 0.3333, 0.1772], ["C", 0.3333, 0.6667, 0.1772], ["C", 0.3333, 0.1667, 0.1772], ["C", 0.5, 0.5, 0.1772], ["C", 0.6667, 0.8333, 0.1772], ["C", 0.5, 1.0, 0.1772], ["C", 0.6667, 0.3333, 0.1772], ["C", 0.8333, 0.6667, 0.1772], ["C", 0.8333, 0.1667, 0.1772], ["Si", 1.0, 0.5, 0.2182], ["Si", 0.1667, 0.8333, 0.2182], ["Si", 0.0, 0.0, 0.2182], ["Si", 0.1667, 0.3333, 0.2182], ["Si", 0.3333, 0.6667, 0.2182], ["Si", 0.3333, 0.1667, 0.2182], ["Si", 0.5, 0.5, 0.2182], ["Si", 0.6667, 0.8333, 0.2182], ["Si", 0.5, 1.0, 0.2182], ["Si", 0.6667, 0.3333, 0.2182], ["Si", 0.8333, 0.6667, 0.2182], ["Si", 0.8333, 0.1667, 0.2182], ["C", 0.1667, 0.6667, 0.2319], ["C", 0.3333, 0.0, 0.2319], ["C", 0.1667, 0.1667, 0.2319], ["C", 0.3333, 0.5, 0.2319], ["C", 0.5, 0.8333, 0.2319], ["C", 0.5, 0.3333, 0.2319], ["C", 0.6667, 0.6667, 0.2319], ["C", 0.8333, 0.0, 0.2319], ["C", 0.6667, 0.1667, 0.2319], ["C", 0.8333, 0.5, 0.2319], ["C", 0.0, 0.8333, 0.2319], ["C", 0.0, 0.3333, 0.2319], ["H", 0.1667, 0.6667, 0.2551], ["H", 0.3333, 0.0, 0.2551], ["H", 0.1667, 0.1667, 0.2551], ["H", 0.3333, 0.5, 0.2551], ["H", 0.5, 0.8333, 0.2551], ["H", 0.5, 0.3333, 0.2551], ["H", 0.6667, 0.6667, 0.2551], ["H", 0.8333, 0.0, 0.2551], ["H", 0.6667, 0.1667, 0.2551], ["H", 0.8333, 0.5, 0.2551], ["H", 0.0, 0.8333, 0.2551], ["H", 0.0, 0.3333, 0.2551], ["O", 0.8593, 0.5511, 0.6827], ["Sc", 0.8439, 0.8517, 0.9402], ["O", 0.6895, 0.1831, 0.8511], ["O", 0.1664, 0.1719, 0.6909], ["O", 0.4975, 0.8449, 0.9149], ["Tm", 0.5592, 0.5677, 0.8302], ["O", 0.6547, 0.8166, 0.6302], ["O", 0.0128, 0.0105, 0.9632], ["O", 0.3291, 0.667, 0.631], ["Sc", 0.1268, 0.8772, 0.8838], ["O", 0.3356, 0.3599, 0.8473], ["O", 0.0054, 0.3396, 0.6903], ["Tm", 0.5288, 0.1706, 0.6596], ["O", 0.8822, 0.7824, 0.7353], ["Sc", 0.1188, 0.2294, 0.836], ["O", 0.069, 0.7482, 0.7883], ["O", 0.3162, 0.5027, 0.6816], ["Sc", 0.7477, 0.3458, 0.8796], ["Sc", 0.5098, 0.6885, 0.9371], ["O", 0.9566, 0.7878, 0.9124], ["O", 0.0066, 0.8639, 0.6795], ["O", 0.1784, 0.6783, 0.6823], ["Sc", 0.694, 0.5059, 0.6557], ["O", 0.4665, 0.4357, 0.7905], ["Sc", 0.4794, 0.6285, 0.6548], ["O", 0.3449, 0.1848, 0.9639], ["O", 0.0336, 0.3039, 0.8072], ["Sc", 0.0893, 0.5628, 0.8815], ["O", 0.3939, 0.142, 0.7605], ["Tm", 0.6069, 0.89, 0.7761], ["O", 0.9114, 0.0841, 0.8485], ["O", 0.3854, 0.3758, 0.9144], ["Sc", 0.1774, 0.1632, 0.6492], ["O", 0.483, 0.6992, 0.803], ["Sc", 0.9806, 0.3471, 0.9327], ["O", 0.4946, 0.5183, 0.9663], ["O", 0.1421, 0.3222, 0.9621], ["Sc", 0.981, 0.6723, 0.83], ["O", 0.5816, 0.355, 0.6858], ["O", 0.9119, 0.491, 0.9097], ["O", 0.1627, 0.842, 0.6275], ["Sc", 0.6832, 0.665, 0.7205], ["O", 0.8231, 0.1615, 0.6313], ["Sc", 0.6481, 0.1655, 0.9389], ["O", 0.7918, 0.2005, 0.9071], ["Tm", 0.731, 0.0178, 0.8764], ["O", 0.9669, 0.569, 0.7377], ["Tm", 0.4075, 0.0085, 0.7269], ["Tm", 0.8228, 0.289, 0.8146], ["Sc", 0.9984, 0.6618, 0.9388], ["O", 0.9572, 0.8166, 0.8555], ["O", 0.5739, 0.2615, 0.9082], ["O", 0.1138, 0.4092, 0.8999], ["Tm", 0.1839, 0.3559, 0.7141], ["O", 0.6786, 0.1686, 0.6947], ["O", 0.1554, 0.7453, 0.8549], ["Sc", 0.8394, 0.8444, 0.6548], ["O", 0.6681, 0.3319, 0.9651], ["O", 0.659, 0.6502, 0.9199], ["Sc", 0.1351, 0.4962, 0.6593], ["O", 0.9977, 0.0061, 0.6287], ["O", 0.0045, 0.5021, 0.9645], ["O", 0.5102, 0.4987, 0.6292], ["O", 0.8368, 0.6671, 0.9648], ["O", 0.495, 0.0066, 0.9647], ["Sc", 0.4106, 0.5661, 0.7707], ["Sc", 0.0305, 0.7161, 0.7011], ["O", 0.3655, 0.9929, 0.6825], ["Tm", 0.7684, 0.3903, 0.7125], ["O", 0.8172, 0.9248, 0.7862], ["O", 0.1656, 0.3319, 0.6307], ["O", 0.6605, 0.6688, 0.6772], ["O", 0.8245, 0.1821, 0.9635], ["O", 0.1673, 0.825, 0.9648], ["Sc", 0.2992, 0.8375, 0.6534], ["O", 0.7944, 0.6714, 0.8098], ["Sc", 0.3415, 0.8381, 0.9389], ["O", 0.7555, 0.1306, 0.779], ["Sc", 0.856, 0.6261, 0.769], ["O", 0.2231, 0.505, 0.7502], ["O", 0.4858, 0.9893, 0.6295], ["Sc", 0.5577, 0.3392, 0.773], ["O", 0.5674, 0.7127, 0.7454], ["Tm", 0.167, 0.0028, 0.7716], ["O", 0.6391, 0.4854, 0.8678], ["O", 0.7557, 0.413, 0.7893], ["Sc", 0.8668, 0.8939, 0.8258], ["Sc", 0.774, 0.7252, 0.8831], ["O", 0.6678, 0.3412, 0.6287], ["O", 0.8287, 0.679, 0.6284], ["Sc", 0.004, 0.9877, 0.7109], ["Tm", 0.1823, 0.6867, 0.7563], ["O", 0.0807, 0.1251, 0.7473], ["O", 0.6682, 0.83, 0.9649], ["O", 0.1768, 0.7424, 0.9108], ["O", 0.8171, 0.926, 0.9042], ["Tm", 0.5852, 0.4361, 0.9361], ["O", 0.344, 0.6816, 0.964], ["O", 0.3475, 0.1704, 0.6296], ["O", 0.8434, 0.9854, 0.6879], ["O", 0.6817, 0.7881, 0.8524], ["Sc", 0.8354, 0.1568, 0.6738], ["Sc", 0.9503, 0.1325, 0.7791], ["O", 0.9224, 0.4744, 0.8488], ["O", 0.235, 0.0937, 0.8925], ["O", 0.0095, 0.4999, 0.629], ["O", 0.409, 0.8555, 0.7545], ["Tm", 0.2042, 0.1922, 0.934], ["Sc", 0.4166, 0.2966, 0.8794], ["O", 0.0893, 0.0699, 0.8081], ["O", 0.6677, 0.4871, 0.7414], ["O", 0.1789, 0.8786, 0.7335]]}, "structure_after_r2scan": {"lattice_angstrom": [[9.228, 5.328, 0.0], [-9.228, 5.328, 0.0], [0.0, 0.0, 46.154]], "sites_fractional": [["Si", 0.9979, 0.4992, 0.5939], ["Si", 0.1633, 0.834, 0.5927], ["Si", 0.9964, 0.9986, 0.5927], ["Si", 0.1631, 0.3326, 0.5943], ["Si", 0.3303, 0.666, 0.5939], ["Si", 0.3366, 0.1657, 0.5937], ["Si", 0.5011, 0.4979, 0.5934], ["Si", 0.6633, 0.8298, 0.5947], ["Si", 0.4971, 0.9972, 0.5941], ["Si", 0.6675, 0.3333, 0.5933], ["Si", 0.8329, 0.6676, 0.5929], ["Si", 0.8302, 0.1648, 0.5955], ["C", 0.1653, 0.6663, 0.5801], ["C", 0.333, 0.9997, 0.5797], ["C", 0.1671, 0.1666, 0.5811], ["C", 0.3323, 0.499, 0.5812], ["C", 0.4981, 0.8313, 0.5808], ["C", 0.5, 0.3323, 0.5799], ["C", 0.665, 0.6656, 0.5798], ["C", 0.8295, 0.9983, 0.5808], ["C", 0.6649, 0.1648, 0.5808], ["C", 0.8328, 0.5004, 0.5801], ["C", 0.9977, 0.8338, 0.5793], ["C", 0.9972, 0.3311, 0.5806], ["Si", 0.1666, 0.6665, 0.5393], ["Si", 0.3336, 0.0002, 0.5391], ["Si", 0.1669, 0.1667, 0.5395], ["Si", 0.333, 0.4999, 0.5396], ["Si", 0.4997, 0.8329, 0.5395], ["Si", 0.5, 0.3331, 0.5391], ["Si", 0.6663, 0.6666, 0.5392], ["Si", 0.8321, 0.9995, 0.5396], ["Si", 0.6664, 0.1661, 0.5396], ["Si", 0.8333, 0.5, 0.5392], ["Si", 0.9994, 0.8333, 0.5389], ["Si", 0.9992, 0.3325, 0.5396], ["C", 0.1667, 0.5, 0.5257], ["C", 0.3333, 0.8333, 0.5257], ["C", 0.1667, 1.0, 0.5257], ["C", 0.3333, 0.3333, 0.5257], ["C", 0.5, 0.6667, 0.5257], ["C", 0.5, 0.1667, 0.5257], ["C", 0.6667, 0.5, 0.5257], ["C", 0.8333, 0.8333, 0.5257], ["C", 0.6667, 1.0, 0.5257], ["C", 0.8333, 0.3333, 0.5257], ["C", 0.0, 0.6667, 0.5257], ["C", 0.0, 0.1667, 0.5257], ["Si", 0.1667, 0.5, 0.4847], ["Si", 0.3333, 0.8333, 0.4847], ["Si", 0.1667, 1.0, 0.4847], ["Si", 0.3333, 0.3333, 0.4847], ["Si", 0.5, 0.6667, 0.4847], ["Si", 0.5, 0.1667, 0.4847], ["Si", 0.6667, 0.5, 0.4847], ["Si", 0.8333, 0.8333, 0.4847], ["Si", 0.6667, 1.0, 0.4847], ["Si", 0.8333, 0.3333, 0.4847], ["Si", 0.0, 0.6667, 0.4847], ["Si", 0.0, 0.1667, 0.4847], ["C", 0.1667, 0.6667, 0.471], ["C", 0.3333, 0.0, 0.471], ["C", 0.1667, 0.1667, 0.471], ["C", 0.3333, 0.5, 0.471], ["C", 0.5, 0.8333, 0.471], ["C", 0.5, 0.3333, 0.471], ["C", 0.6667, 0.6667, 0.471], ["C", 0.8333, 0.0, 0.471], ["C", 0.6667, 0.1667, 0.471], ["C", 0.8333, 0.5, 0.471], ["C", 0.0, 0.8333, 0.471], ["C", 0.0, 0.3333, 0.471], ["Si", 0.1667, 0.6667, 0.4301], ["Si", 0.3333, 0.0, 0.4301], ["Si", 0.1667, 0.1667, 0.4301], ["Si", 0.3333, 0.5, 0.4301], ["Si", 0.5, 0.8333, 0.4301], ["Si", 0.5, 0.3333, 0.4301], ["Si", 0.6667, 0.6667, 0.4301], ["Si", 0.8333, 0.0, 0.4301], ["Si", 0.6667, 0.1667, 0.4301], ["Si", 0.8333, 0.5, 0.4301], ["Si", 0.0, 0.8333, 0.4301], ["Si", 0.0, 0.3333, 0.4301], ["C", 1.0, 0.5, 0.4166], ["C", 0.1667, 0.8333, 0.4166], ["C", 0.0, 0.0, 0.4166], ["C", 0.1667, 0.3333, 0.4166], ["C", 0.3333, 0.6667, 0.4166], ["C", 0.3333, 0.1667, 0.4166], ["C", 0.5, 0.5, 0.4166], ["C", 0.6667, 0.8333, 0.4166], ["C", 0.5, 1.0, 0.4166], ["C", 0.6667, 0.3333, 0.4166], ["C", 0.8333, 0.6667, 0.4166], ["C", 0.8333, 0.1667, 0.4166], ["Si", 1.0, 0.5, 0.3755], ["Si", 0.1667, 0.8333, 0.3755], ["Si", 0.0, 0.0, 0.3755], ["Si", 0.1667, 0.3333, 0.3755], ["Si", 0.3333, 0.6667, 0.3755], ["Si", 0.3333, 0.1667, 0.3755], ["Si", 0.5, 0.5, 0.3755], ["Si", 0.6667, 0.8333, 0.3755], ["Si", 0.5, 1.0, 0.3755], ["Si", 0.6667, 0.3333, 0.3755], ["Si", 0.8333, 0.6667, 0.3755], ["Si", 0.8333, 0.1667, 0.3755], ["C", 0.1667, 0.6667, 0.3619], ["C", 0.3333, 0.0, 0.3619], ["C", 0.1667, 0.1667, 0.3619], ["C", 0.3333, 0.5, 0.3619], ["C", 0.5, 0.8333, 0.3619], ["C", 0.5, 0.3333, 0.3619], ["C", 0.6667, 0.6667, 0.3619], ["C", 0.8333, 0.0, 0.3619], ["C", 0.6667, 0.1667, 0.3619], ["C", 0.8333, 0.5, 0.3619], ["C", 0.0, 0.8333, 0.3619], ["C", 0.0, 0.3333, 0.3619], ["H", 0.1667, 0.6667, 0.3387], ["H", 0.3333, 0.0, 0.3387], ["H", 0.1667, 0.1667, 0.3387], ["H", 0.3333, 0.5, 0.3387], ["H", 0.5, 0.8333, 0.3387], ["H", 0.5, 0.3333, 0.3387], ["H", 0.6667, 0.6667, 0.3387], ["H", 0.8333, 0.0, 0.3387], ["H", 0.6667, 0.1667, 0.3387], ["H", 0.8333, 0.5, 0.3387], ["H", 0.0, 0.8333, 0.3387], ["H", 0.0, 0.3333, 0.3387], ["Si", 0.0023, 0.4984, 0.0007], ["Si", 0.1676, 0.8329, 0.0001], ["Si", 0.005, 0.0031, 0.999], ["Si", 0.1626, 0.331, 0.9983], ["Si", 0.3346, 0.6674, 0.0], ["Si", 0.3367, 0.1707, 0.9989], ["Si", 0.4988, 0.5028, 0.0009], ["Si", 0.6697, 0.8342, 0.0005], ["Si", 0.4994, 0.001, 0.0009], ["Si", 0.6688, 0.3327, 0.0006], ["Si", 0.8343, 0.665, 0.0005], ["Si", 0.8328, 0.168, 0.9996], ["C", 0.1684, 0.6669, 0.0137], ["C", 0.333, 0.0016, 0.0132], ["C", 0.1691, 0.1687, 0.0129], ["C", 0.3298, 0.4988, 0.0131], ["C", 0.5018, 0.8342, 0.0135], ["C", 0.5025, 0.336, 0.0133], ["C", 0.6684, 0.6674, 0.014], ["C", 0.8365, 0.0021, 0.0127], ["C", 0.6664, 0.1659, 0.014], ["C", 0.8353, 0.4995, 0.0137], ["C", 0.001, 0.8342, 0.0131], ["C", 0.9996, 0.3319, 0.0137], ["Si", 0.1671, 0.6665, 0.0545], ["Si", 0.3329, 0.0004, 0.0543], ["Si", 0.167, 0.1671, 0.054], ["Si", 0.3318, 0.4993, 0.0542], ["Si", 0.5003, 0.8334, 0.0545], ["Si", 0.5003, 0.3336, 0.0544], ["Si", 0.6672, 0.6667, 0.0547], ["Si", 0.8342, 0.0006, 0.0541], ["Si", 0.6667, 0.1665, 0.0547], ["Si", 0.8335, 0.4998, 0.0546], ["Si", 0.0002, 0.8337, 0.0543], ["Si", 0.0001, 0.3328, 0.0544], ["C", 0.1667, 0.5, 0.0681], ["C", 0.3333, 0.8333, 0.0681], ["C", 0.1667, 1.0, 0.0681], ["C", 0.3333, 0.3333, 0.0681], ["C", 0.5, 0.6667, 0.0681], ["C", 0.5, 0.1667, 0.0681], ["C", 0.6667, 0.5, 0.0681], ["C", 0.8333, 0.8333, 0.0681], ["C", 0.6667, 1.0, 0.0681], ["C", 0.8333, 0.3333, 0.0681], ["C", 0.0, 0.6667, 0.0681], ["C", 0.0, 0.1667, 0.0681], ["Si", 0.1667, 0.5, 0.1091], ["Si", 0.3333, 0.8333, 0.1091], ["Si", 0.1667, 1.0, 0.1091], ["Si", 0.3333, 0.3333, 0.1091], ["Si", 0.5, 0.6667, 0.1091], ["Si", 0.5, 0.1667, 0.1091], ["Si", 0.6667, 0.5, 0.1091], ["Si", 0.8333, 0.8333, 0.1091], ["Si", 0.6667, 1.0, 0.1091], ["Si", 0.8333, 0.3333, 0.1091], ["Si", 0.0, 0.6667, 0.1091], ["Si", 0.0, 0.1667, 0.1091], ["C", 0.1667, 0.6667, 0.1228], ["C", 0.3333, 0.0, 0.1228], ["C", 0.1667, 0.1667, 0.1228], ["C", 0.3333, 0.5, 0.1228], ["C", 0.5, 0.8333, 0.1228], ["C", 0.5, 0.3333, 0.1228], ["C", 0.6667, 0.6667, 0.1228], ["C", 0.8333, 0.0, 0.1228], ["C", 0.6667, 0.1667, 0.1228], ["C", 0.8333, 0.5, 0.1228], ["C", 0.0, 0.8333, 0.1228], ["C", 0.0, 0.3333, 0.1228], ["Si", 0.1667, 0.6667, 0.1637], ["Si", 0.3333, 0.0, 0.1637], ["Si", 0.1667, 0.1667, 0.1637], ["Si", 0.3333, 0.5, 0.1637], ["Si", 0.5, 0.8333, 0.1637], ["Si", 0.5, 0.3333, 0.1637], ["Si", 0.6667, 0.6667, 0.1637], ["Si", 0.8333, 0.0, 0.1637], ["Si", 0.6667, 0.1667, 0.1637], ["Si", 0.8333, 0.5, 0.1637], ["Si", 0.0, 0.8333, 0.1637], ["Si", 0.0, 0.3333, 0.1637], ["C", 1.0, 0.5, 0.1772], ["C", 0.1667, 0.8333, 0.1772], ["C", 0.0, 0.0, 0.1772], ["C", 0.1667, 0.3333, 0.1772], ["C", 0.3333, 0.6667, 0.1772], ["C", 0.3333, 0.1667, 0.1772], ["C", 0.5, 0.5, 0.1772], ["C", 0.6667, 0.8333, 0.1772], ["C", 0.5, 1.0, 0.1772], ["C", 0.6667, 0.3333, 0.1772], ["C", 0.8333, 0.6667, 0.1772], ["C", 0.8333, 0.1667, 0.1772], ["Si", 1.0, 0.5, 0.2182], ["Si", 0.1667, 0.8333, 0.2182], ["Si", 0.0, 0.0, 0.2182], ["Si", 0.1667, 0.3333, 0.2182], ["Si", 0.3333, 0.6667, 0.2182], ["Si", 0.3333, 0.1667, 0.2182], ["Si", 0.5, 0.5, 0.2182], ["Si", 0.6667, 0.8333, 0.2182], ["Si", 0.5, 1.0, 0.2182], ["Si", 0.6667, 0.3333, 0.2182], ["Si", 0.8333, 0.6667, 0.2182], ["Si", 0.8333, 0.1667, 0.2182], ["C", 0.1667, 0.6667, 0.2319], ["C", 0.3333, 0.0, 0.2319], ["C", 0.1667, 0.1667, 0.2319], ["C", 0.3333, 0.5, 0.2319], ["C", 0.5, 0.8333, 0.2319], ["C", 0.5, 0.3333, 0.2319], ["C", 0.6667, 0.6667, 0.2319], ["C", 0.8333, 0.0, 0.2319], ["C", 0.6667, 0.1667, 0.2319], ["C", 0.8333, 0.5, 0.2319], ["C", 0.0, 0.8333, 0.2319], ["C", 0.0, 0.3333, 0.2319], ["H", 0.1667, 0.6667, 0.2551], ["H", 0.3333, 0.0, 0.2551], ["H", 0.1667, 0.1667, 0.2551], ["H", 0.3333, 0.5, 0.2551], ["H", 0.5, 0.8333, 0.2551], ["H", 0.5, 0.3333, 0.2551], ["H", 0.6667, 0.6667, 0.2551], ["H", 0.8333, 0.0, 0.2551], ["H", 0.6667, 0.1667, 0.2551], ["H", 0.8333, 0.5, 0.2551], ["H", 0.0, 0.8333, 0.2551], ["H", 0.0, 0.3333, 0.2551], ["O", 0.8509, 0.5671, 0.6873], ["Sc", 0.8493, 0.8443, 0.94], ["O", 0.6907, 0.1671, 0.8522], ["O", 0.1497, 0.1716, 0.6905], ["O", 0.5098, 0.8508, 0.9154], ["Tm", 0.5724, 0.5446, 0.8304], ["O", 0.6571, 0.8155, 0.6305], ["O", 0.013, 0.0062, 0.963], ["O", 0.3272, 0.6641, 0.6308], ["Sc", 0.1312, 0.8592, 0.8838], ["O", 0.3502, 0.338, 0.8468], ["O", 0.9852, 0.3381, 0.69], ["Tm", 0.5206, 0.167, 0.6598], ["O", 0.8992, 0.7624, 0.7344], ["Sc", 0.1319, 0.2084, 0.8369], ["O", 0.0824, 0.7254, 0.7893], ["O", 0.3108, 0.4983, 0.6803], ["Sc", 0.7561, 0.3334, 0.8802], ["Sc", 0.5164, 0.6885, 0.938], ["O", 0.9601, 0.7739, 0.9123], ["O", 0.0169, 0.8679, 0.6802], ["O", 0.1737, 0.67, 0.6808], ["Sc", 0.6954, 0.5034, 0.6553], ["O", 0.494, 0.4088, 0.7913], ["Sc", 0.4818, 0.6288, 0.6547], ["O", 0.3446, 0.1846, 0.9636], ["O", 0.0594, 0.2889, 0.8075], ["Sc", 0.0985, 0.5444, 0.883], ["O", 0.4145, 0.1182, 0.7619], ["Tm", 0.6261, 0.8557, 0.7734], ["O", 0.905, 0.0702, 0.8449], ["O", 0.3892, 0.3613, 0.9131], ["Sc", 0.1712, 0.1602, 0.6489], ["O", 0.4988, 0.6698, 0.8006], ["Sc", 0.982, 0.3369, 0.9345], ["O", 0.4961, 0.5155, 0.9658], ["O", 0.1434, 0.3178, 0.9626], ["Sc", 0.987, 0.6455, 0.8306], ["O", 0.5921, 0.3554, 0.6861], ["O", 0.921, 0.4784, 0.9102], ["O", 0.1604, 0.8405, 0.6275], ["Sc", 0.7036, 0.624, 0.7176], ["O", 0.8237, 0.16, 0.6309], ["Sc", 0.6509, 0.1544, 0.9392], ["O", 0.7959, 0.1874, 0.9074], ["Tm", 0.73, 0.0017, 0.8768], ["O", 0.9905, 0.555, 0.7374], ["Tm", 0.4323, 0.9958, 0.7264], ["Tm", 0.8432, 0.2601, 0.8175], ["Sc", 0.0031, 0.6525, 0.9395], ["O", 0.9642, 0.7967, 0.8554], ["O", 0.5776, 0.2494, 0.9084], ["O", 0.1177, 0.3868, 0.9019], ["Tm", 0.1758, 0.3589, 0.7123], ["O", 0.6696, 0.1505, 0.6947], ["O", 0.1613, 0.7243, 0.8558], ["Sc", 0.8429, 0.8377, 0.655], ["O", 0.6698, 0.325, 0.9649], ["O", 0.6605, 0.6454, 0.9197], ["Sc", 0.1313, 0.4931, 0.6571], ["O", 0.9943, 0.0028, 0.6287], ["O", 0.0067, 0.496, 0.9651], ["O", 0.5102, 0.4973, 0.6294], ["O", 0.8396, 0.662, 0.9646], ["O", 0.4952, 0.0028, 0.9651], ["Sc", 0.4305, 0.5296, 0.7694], ["Sc", 0.043, 0.7212, 0.7038], ["O", 0.3616, 0.9859, 0.6831], ["Tm", 0.7982, 0.3826, 0.7107], ["O", 0.8384, 0.8963, 0.7846], ["O", 0.1604, 0.3288, 0.6304], ["O", 0.6606, 0.6632, 0.6767], ["O", 0.8254, 0.1766, 0.9641], ["O", 0.1698, 0.8212, 0.9645], ["Sc", 0.2956, 0.8333, 0.653], ["O", 0.8039, 0.6473, 0.8103], ["Sc", 0.3452, 0.8359, 0.9394], ["O", 0.7726, 0.1027, 0.7803], ["Sc", 0.8723, 0.6063, 0.7699], ["O", 0.2435, 0.4884, 0.7508], ["O", 0.4841, 0.9887, 0.6297], ["Sc", 0.5869, 0.3114, 0.775], ["O", 0.5883, 0.6709, 0.7443], ["Tm", 0.1831, 0.9839, 0.7719], ["O", 0.6576, 0.4754, 0.8689], ["O", 0.7875, 0.3954, 0.7916], ["Sc", 0.8742, 0.8724, 0.826], ["Sc", 0.781, 0.7105, 0.8835], ["O", 0.6655, 0.3363, 0.6288], ["O", 0.8312, 0.6752, 0.6284], ["Sc", 0.9992, 0.9812, 0.7113], ["Tm", 0.2038, 0.6711, 0.7574], ["O", 0.0933, 0.1011, 0.7485], ["O", 0.6754, 0.829, 0.9648], ["O", 0.1818, 0.7281, 0.9115], ["O", 0.8322, 0.9199, 0.9029], ["Tm", 0.5852, 0.4278, 0.9362], ["O", 0.3484, 0.6806, 0.9639], ["O", 0.3438, 0.1691, 0.63], ["O", 0.8387, 0.9758, 0.6882], ["O", 0.6882, 0.7684, 0.8518], ["Sc", 0.827, 0.142, 0.6729], ["Sc", 0.9681, 0.1092, 0.7809], ["O", 0.9364, 0.4499, 0.8503], ["O", 0.2371, 0.0776, 0.8921], ["O", 0.0009, 0.4984, 0.6288], ["O", 0.4351, 0.8338, 0.7512], ["Tm", 0.2026, 0.1902, 0.9335], ["Sc", 0.422, 0.2712, 0.8802], ["O", 0.1015, 0.0484, 0.8095], ["O", 0.6919, 0.455, 0.7428], ["O", 0.2021, 0.8599, 0.7354]]}, "definitions": "The barrier for holes is the channel's valence edge less the insulator's, and that for electrons is the insulator's conduction edge less the channel's. By our own rule, the glass's valence edge passes over one filled level for every 20 anions, which in oxides usually puts it 0.2 to 0.7 eV under the highest, and with nitrogen can put it further. Its conduction edge passes over up to as many empty levels that are spread over fewer than ten atoms.", "run_times": ["r²SCAN and HSE06 on the channel's crystal in our DFT code (8 atoms): 8 s on 16 vCPUs (Intel Xeon).", "melt, quench and vibrations of the glass with PET-MAD, 6 runs (100 atoms): 911 to 2,059 s each on 4 vCPUs (AMD EPYC, Intel Xeon).", "r²SCAN relaxation of the glass in our DFT code, 6 runs (100 atoms): 179 to 598 s each on 16 vCPUs (Intel Xeon).", "levels of the glass in our DFT code, once with HSE06 and twice with dielectric-dependent PBE0, 6 runs (100 atoms): 353 to 1,110 s each on 16 vCPUs (Intel Xeon).", "melt and quench of the insulator on the channel with PET-MAD, 10 runs (280 atoms): 1,234 to 3,355 s each on 16 vCPUs (AMD EPYC).", "r²SCAN relaxation of the stack in our DFT code, 10 runs (376 atoms): 330 to 681 s each on 16 vCPUs (Intel Xeon)."]}